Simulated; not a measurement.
{"formula": "BiVO(PO4)", "space_group": "P-1", "property": "magnetic ordering temperature, exchange couplings and magnons", "method": {"name": "r²SCAN+U (U = 1 eV on V) fit to collinear orders' energies, with a classical Monte Carlo", "program": "The DFT code and UppASD 6.0.2", "known_error": "On oxides and fluorides with a U it was mostly too low, and came within a quarter of the measured ordering temperature for 7 of 9 in our first test but only 1 of 11 in a second, where it gave 0.1 to 2 times the measured one, and it was far too high for a ferromagnetic iodide."}, "notes": ["The couplings are from the energies of collinear orders, with the relaxed crystal held. 23 runs were made, in cells of up to 32 atoms. The k-meshes have 24 to 48 points.", "The magnons are from linear spin-wave theory without anisotropy.", "The Curie–Weiss temperature is much rougher than an ordering temperature, and can have the wrong sign where couplings compete.", "A coupling's neighbours are the number of such pairs that an atom of its first site has, on average.", "With the same couplings, quantum spins S would have mean-field and Curie–Weiss temperatures (S + 1)/S times as large as these classical ones.", "With a U the couplings and magnons may still be too strong. Classical spins order too low, which can hide that in the temperature.", "The values leave out spin–orbit coupling.", "The remaining notes are on the crystal's structure and ground state.", "In our tests on oxides, the gap in r²SCAN with a U missed measured ones by 0.5 eV on average, and was about as often too wide as too narrow.", "With spin–orbit coupling a gap in r²SCAN+U is usually too narrow, so it needn't be nearer the real one than the gap without.", "r²SCAN+U can choose the wrong magnetic order, or give one to a crystal that really has none."], "caution": "Some of these results are doubtful; see the notes after them.", "structure": {"cell": {"a": 5.34, "b": 6.65, "c": 6.715, "alpha": 110.56, "beta": 106.6, "gamma": 98.07}, "sites": [["Bi", "2i", 0.1093, 0.2748, 0.0474], ["V", "2i", 0.3279, 0.863, 0.7292], ["P", "2i", 0.3383, 0.3198, 0.6181], ["O", "2i", 0.1058, 0.2754, 0.3952], ["O", "2i", 0.2384, 0.168, 0.7249], ["O", "2i", 0.262, 0.9973, 0.0456], ["O", "2i", 0.4022, 0.7215, 0.4199], ["O", "2i", 0.4004, 0.5683, 0.7859]], "relaxed_in": "r²SCAN+U (U = 1 eV on V)", "starting_structure": "a calculated one from the Open Quantum Materials Database"}, "values": {"neel_temperature_K": 4.1, "mean_field_temperature_K": 28, "curie_weiss_temperature_K": -28, "model_keeps_the_order": true, "magnon_bandwidth_meV": 3.0, "fastest_magnon_speed_km_per_s": 1.5, "slowest_magnon_speed_km_per_s": 0.5, "mean_spins_with_what_they_induce_μB": {"V": 3.0}, "chief_couplings": [{"pair": "V–V", "distance_Å": 3.24, "neighbours": 1, "spins": "opposed", "J_meV": -6.35}, {"pair": "V–V", "distance_Å": 4.87, "neighbours": 1, "spins": "opposed", "J_meV": -0.18}, {"pair": "V–V", "distance_Å": 5.61, "neighbours": 1, "spins": "opposed", "J_meV": -0.4}, {"pair": "V–V", "distance_Å": 7.14, "neighbours": 1, "spins": "opposed", "J_meV": -0.21}]}, "ground_state": {"method": "r²SCAN+U", "program": "dft", "energy_above_hull_meV_per_atom": 67, "magnetic_order": "antiferromagnetic"}, "notes_on_the_results": {"notes": ["They are fitted to E = −Σ J e·e over pairs of unit vectors, so a positive J favours parallel spins. There are 12 couplings, out to 7.5 Å, which take in those of longer bonds. Of the couplings, 8 are too small to tell from none, and taken as none. The fit has no separate term for one bond within that reach, at 6.70 Å, so its coupling is either missing or taken in by others. The fit misses the energies by 0.19 meV per spin, where those energies span 7.4 meV per spin. With only 7 of the couplings it misses by 0.23, so the others may be standing in for something else, and the results are rough.", "All of one atom's couplings add up to: V +7.15 meV. In such a sum each counts as positive where it favours this order. In the model, parallel spins lie 7.1 meV per spin above this order, with the structure held.", "In the model this order is stable against every small turn, so no spiral, canting or other order lies lower."]}, "run_times": {"this_property": ["r²SCAN+U single point, 23 runs (spin-polarised): from 9 s (16 atoms, 48 k-points) to 21 s (32 atoms, 36 k-points) on 16 vCPUs (AMD EPYC), summing to 5.6 min.", "UppASD, classical Heisenberg Monte Carlo temperature scan with the model's ground state and spin waves (2 spins and 4 couplings per cell, supercells of some thousands of spins): 17 s on 16 vCPUs (AMD EPYC).", "Together these used 94 vCPU-minutes."]}}